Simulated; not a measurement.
{"formula": "K2NaP", "space_group": "P6_3/mmc", "property": "refractive index and optical absorption", "method": {"name": "r²SCAN+rVV10 by independent particles, moved to HSE06's gap, without excitons, local fields, phonons or spin–orbit coupling", "program": "dft", "known_error": "In our tests on 54 crystals with direct gaps over 1.2 eV, it missed the refractive index measured below the gap by 3% on average, while Abbe numbers were about a quarter too high, and absorption near the edge was often only half the measured."}, "notes": ["The onsets share the error of HSE06's gap. In our tests on 150 semiconductors to which it gave 1 to 4 eV, HSE06 missed the measured gap by 0.3 eV on average, and was up to about 1 eV too narrow in ionic ones."], "caution": "Some of these results are doubtful; see the notes after them.", "values": {"refractive_index_at_long_wavelengths": 2.44, "electronic_permittivity": 5.93, "refractive_index_at_589_nm": 2.92, "refractive_index_at_589_nm_by_polarisation": {"across c": 2.89, "along c": 2.98}, "birefringence_at_long_wavelengths": 0.007, "birefringence_at_589_nm": 0.085, "abbe_number": null, "onset_of_direct_absorption_at_1_per_μm_eV": 1.24, "onset_above_band_gap_eV": 0.21, "onset_of_direct_absorption_at_10_per_μm_eV": 2.2, "direct_absorption_at_589_nm_per_μm": 8.6, "efficiency_of_an_ideal_solar_cell_0.5_μm_thick_by_direct_absorption_percent": 25.5}, "structure": {"cell": {"a": 5.183, "c": 10.233}, "sites": [["K", "4f", "1/3", "2/3", 0.5853], ["Na", "2b", 0, 0, 0.25], ["P", "2c", "1/3", "2/3", 0.25]], "relaxed_in": "r²SCAN+rVV10", "starting_structure": "a calculated one, made by putting other elements into a structure from the Materials Project or the Crystallography Open Database and relaxing it with the learned potential PET-OMat"}, "ground_state": {"method": "r²SCAN+rVV10", "program": "dft", "energy_above_hull_meV_per_atom": 0, "magnetic_order": "none"}, "notes_on_the_results": {"notes": ["Every transition is moved up by 0.23 eV, which makes the least direct gap 1.03 eV, as in HSE06. That is also its band gap.", "The transition across r²SCAN+rVV10's least direct gap, at Γ, is forbidden or nearly so: its Kane energy 2|p|²/m is under 0.01 eV. The first transition at that point whose mean Kane energy is 1 eV or more lies 0.18 eV higher.", "Some polarisation reaches 1 per μm at 1.23 eV, and at 1.42 eV all of them do, a spread of 0.19 eV. By axis, it is first reached at 1.23 eV across c and 1.42 eV along c.", "Up to 8 eV, the mean ε₂, smoothed by 0.1 eV, has peaks of 9.4 at 2.6 eV and 8.6 at 4.3 eV.", "Light of 589 nm lies above the direct gap, so the index there is the real part of a complex one, which we haven't tested and which can change fast with the wavelength. The mean index rises by 0.3438 from 656 to 486 nm, for an Abbe number of 5.6, which doesn't count, since the crystal absorbs at or near those wavelengths.", "Sunlight (AM1.5G) offers 46.7 mA/cm² above the band gap of 1.03 eV, of which a film 500 nm thick on a mirror, with no reflection at its front, absorbs 37.9. With only the radiative loss of a perfect absorber with that gap, a film's efficiency would be 25.5%.", "The remaining notes are on the crystal's structure and ground state.", "At its size, the gap in r²SCAN+rVV10 is typically 20 to 40% too narrow, by our tests, and can be under half the real one."]}, "run_times": {"this_property": ["HSE06 single point with band energies (8 atoms, 81 k-points, bands at 5 k-points): 21 s on 16 vCPUs (Intel Xeon).", "r²SCAN+rVV10 single point with independent-particle optics (8 atoms, 196 k-points, 75 bands, k·p interpolation between the k-points): 28 s on 4 vCPUs (Intel Xeon).", "r²SCAN+rVV10 single point with independent-particle optics (8 atoms, 196 k-points, 1 k-point for the optics, 14 empty bands): 16 s on 4 vCPUs (Intel Xeon).", "Together these used 8.5 vCPU-minutes."]}}